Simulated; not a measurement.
{"formula": "LiI", "space_group": "Fm-3m", "property": "the elastic constants, and the bulk, shear and Young's moduli", "method": {"name": "small strains, starting from the crystal as relaxed in PBE", "program": "our DFT code", "run_in": "PBE", "as_run": ["Our DFT code strained the relaxed crystal, in PBE."], "in_general": "The cell is strained slightly along each independent direction, its atoms are relaxed, and the elastic constants are read from the stresses, in the ground state's own method and magnetic order. The moduli are Hill's means for a dense polycrystal at 0 K. They say how a perfect crystal gives at first, and nothing of when it yields or breaks. Our DFT code, VASP or ABINIT gives the forces and stresses, and our own scripts fit the constants to them. Outside our DFT code they also relax the atoms, and they correct VASP's stress for its cutoff."}, "notes": ["Our DFT code strained the relaxed crystal, in PBE."], "structure": {"cell": {"a": 6.019}, "sites": [["Li", "4a", 0, 0, 0], ["I", "4b", 0.5, 0.5, 0.5]], "relaxed_in": "PBE", "starting_structure": "a measured one from the Crystallography Open Database"}, "values": {"bulk_modulus_in_GPa": 20, "shear_modulus_in_GPa": 12, "Young's_modulus_in_GPa": 31}, "notes_on_the_results": {"notes": ["Elastic constants in GPa (atoms relaxed under strains of about 1%): C₁₁ = 33.2, C₁₂ = 13.2, C₄₄ = 14.3.", "A polycrystal, by Hill's mean: bulk modulus 19.8 GPa, shear modulus 12.4 GPa, Young's modulus 30.8 GPa, Poisson's ratio 0.24."]}, "run_times": {"this_calculation": ["Our DFT code, PBE relaxation in a fixed cell for the elastic constants, 2 runs (2 atoms, 7×7×7 k-mesh, 1 step): 6 to 7 s each on 4 vCPUs (Intel Xeon)."]}}